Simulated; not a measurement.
{"formula": "Sr2Cu(BO3)2", "space_group": "C2/m", "property": "band gap and magnetic moments under pressure", "method": {"name": "r²SCAN, from cells of slightly less and more volume with the shape and atoms relaxed, at 0 K", "program": "dft", "known_error": "In our tests of r²SCAN on nine mostly stiff crystals without moments, the gap's dE/d ln V was on average 1.0 eV from the measured one and its dE/dP 7 meV per GPa, though a soft crystal's error per GPa can be many times that, and those tests say nothing of a magnet's slopes."}, "notes": ["The remaining notes are on the crystal's structure and ground state.", "r²SCAN can choose the wrong magnetic order, or give one to a crystal that really has none."], "caution": "The crystal's structure or ground state is in some doubt; see the notes after the results.", "structure": {"cell": {"a": 9.948, "b": 4.978, "c": 5.874, "beta": 115.84}, "sites": [["Sr", "4i", 0.1987, 0, 0.6962], ["Cu", "2a", 0, 0, 0], ["B", "4i", 0.4762, 0, 0.235], ["O", "4i", 0.3283, 0, 0.1711], ["O", "8j", 0.0575, 0.2627, 0.2713]], "relaxed_in": "r²SCAN", "starting_structure": "a calculated one from the Alexandria database"}, "values": {"gap_slope_with_pressure_meV_per_GPa": 21.8, "gap_slope_with_log_volume_eV": -1.32, "least_direct_gap_slope_with_log_volume_eV": -1.22, "log_moment_slope_with_log_volume": 0.04, "hydrostatic_bulk_modulus_GPa": 60.5}, "ground_state": {"method": "r²SCAN", "program": "dft", "energy_above_hull_meV_per_atom": 7, "band_gap_eV": 1.83, "magnetic_order": "antiferromagnetic"}, "notes_on_the_results": {"notes": ["With 2% less and more volume (steps of 0.02 in ln V), and the shape and atoms relaxed, in the same magnetic order, the pressure changes by +1.27 and −1.15 GPa, which is a bulk modulus of 60.5 GPa. Each 1% of volume changes a by 0.84%, b by 0.01% and c by 0.34%, and the angles too.", "The r²SCAN gap changes by +28 meV when squeezed and by −25 meV when stretched, so dE/d ln V is −1.32 eV and dE/dP is 21.8 meV per GPa.", "The least direct gap changes by +25 meV when squeezed and by −24 meV when stretched, so its dE/d ln V is −1.22 eV and its dE/dP is 20.2 meV per GPa.", "The integral of the spin density's size, which is 0.09 μB per atom, changes by −0.11% when squeezed and by +0.05% when stretched, so d ln m/d ln V is 0.04.", "The remaining notes are on the crystal's structure and ground state.", "The crystal lies 7 meV per atom above another structure of this formula, a measured one (COD 1510650) in space group P2_1/c.", "Without a U, the gap in r²SCAN of a compound with moments on an open d shell can be several times too narrow."]}, "run_times": {"this_property": ["r²SCAN relaxation in a fixed cell, 11 runs (22 atoms, 160 k-points, spin-polarised): from 22 s (2 steps) to 1.9 min (5 steps) on 16 vCPUs, summing to 11 min.", "r²SCAN single point with band energies, 3 runs (22 atoms, 160 k-points, spin-polarised): from 35 s (bands at 71 k-points) to 51 s (bands at 96 k-points) on 16 vCPUs (Intel Xeon), summing to 2.0 min.", "Together these used 3.6 vCPU-hours."]}}